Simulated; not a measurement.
{"defect": "Ga in place of Al", "place": "1.8 Å into the amorphous Al₂O₃ from interface 2, amorphous InGaZn₄O₇ over amorphous Al₂O₃", "stack": "amorphous Al₂O₃ on amorphous InGaZn₄O₇", "series": ["Ga on the Al site of amorphous Al₂O₃ in a stack of amorphous Al₂O₃ on amorphous InGaZn₄O₇, by its depth at interface 2, amorphous InGaZn₄O₇ over amorphous Al₂O₃"], "model": "The clean cell has 273 atoms and is 11.0 × 11.0 Å in the plane. It repeats 14 Å of amorphous InGaZn₄O₇ and 11 Å of amorphous Al₂O₃, with no vacuum. The periodic stack has 14 Å of amorphous InGaZn₄O₇ and 11 Å of amorphous Al₂O₃, with two abrupt interfaces and no hydrogen. Both glasses were melted and quenched together, with walls to keep their cations from mixing, on the learned potential NEP89, and then annealed on the learned potential PET-MAD, while a restraint kept the layers from polarising along the normal. This one was chosen from 10 that r²SCAN relaxed, by their energies, gaps, built-in fields and odd coordinations. r²SCAN aged it by keeping whichever of 490 local disturbances lowered it, and relaxed its atoms and its period at a fixed area. The disorder of so small a cell leaves a built-in field of about 0.6 V/nm in the amorphous Al₂O₃, in r²SCAN. It is one model of many possible local structures.", "method": "Plane-wave PAW DFT in our DFT code, with waves that fade out about a cutoff of 510 eV and end at 561, the one k-point (¼, ¼, ¼) and 0.01 eV of Gaussian smearing. The meta-GGA r²SCAN and the screened hybrid HSE06 each relaxed all the atoms, at a fixed lattice. The learned potential PET-MAD, which knows no charge, relaxed 42 starts near this site and proposed 11 forms. Rough neutral single points, and then the relaxed states' orbitals, suggested which charges could be stable with the Fermi level between about -0.2 and 4.1 eV on HSE06's scale below. No charge past ±4 was tried, nor past ±2 in a cell that differs from the clean one only by an O atom or an added H. r²SCAN relaxed the likeliest forms, and some that were built by rule, with the charge +2, +1, 0 or −1. In each charge that it held, it also relaxed any new form among the lowest two that another learned potential found from those forms and 32 or more distortions. That search had two rounds, whose starts and forms are counted together, repeats included. The second had more and other distortions, and handed up to twice as many forms to r²SCAN. HSE06 relaxed the lowest of them and further starts, with the charge +2, +1, 0 or −1. Each charge's lowest state was then solved again, in every functional, with a free spin and a search for lower electronic states. A charge counts only if it stays at the defect. Its periodic images are removed by this study's own solution of Komsa and Pasquarello's model, with a Gaussian charge and a fitted dipole between layers of calculated permittivity, lined up at the far atoms. As a check, HSE06 relaxed each state again in a cell of twice the area, without that search. A layer's band edges are calculated apart, in the same functional on a k-mesh, and lined up by the potential at its inner atoms. They are the bulk material's, and lack a thin layer's confinement, though a monolayer's are those of the lone sheet. A crystal's have r²SCAN's shift from spin–orbit coupling, which nothing else has, and a glass's lie in the tails of its bands. No energy has vibrations or temperature.", "known_errors": "Against 10 measured levels of dangling bonds at Si and SiC under SiO₂, HSE06 was 0.58 eV off on average (28% of the gap). That failed our check, as it did no better between like cases than predicting no change. On Si its +1/0 levels were on average 0.31 eV too low (28%), and its 0/−1 levels 0.13 eV too high (12%). On SiC those of a C adatom over a second-layer C, which may not be the measured centre, were 2.01 eV too high (62%). Against 46 measured levels of main-group defects in bulk crystals, placed in the middle of such stacks' channels, HSE06 gave a value for 43, and was 0.13 eV off on average (7% of the gap). That missed our marks, but beat predicting no change between like cases. Against 24 measured levels of transition metals placed likewise, HSE06 was 0.18 eV off on average (13% of the gap). That passed our check. Against 9 measured levels in insulators, which are less surely assigned, HSE06 gave a value for 7, and was 0.54 eV off on average (8% of the insulator's calculated gap), mostly too low. That missed our marks, but beat predicting no change between like cases. Against 36 measured valence offsets at insulators, HSE06 was 0.73 eV off on average (36% of their size), mostly too low. That missed our marks, but beat predicting no change between like cases. HSE06's isotropic hyperfine couplings were a median of 22% from 9 measured ones. That missed our marks, but beat predicting no change between like cases. A 4×4 k-mesh moved r²SCAN's formation energies of seven defects by up to 0.03 eV (about 1%) in a stack on Si that is 12 Å wide, and a Si vacancy's by 0.18 eV (about 5%) in one of 11 Å. The search for forms had one round unless the method says two, and it can miss a lower one, above all in a glass. After one round, a harder search put some charge over 0.1 eV lower in r²SCAN in 18 of 70 random defects, by 0.55 eV on average (19% of those formation energies) and up to 1.3. After two, a third round did so in 8 of 50 others, by 0.47 eV on average (23% of those formation energies) and up to 1.0. A state with fewer than two unpaired electrons had our DFT code's light search for lower electronic states, and its standard one lowered none of 180 such states. In 139 defects, VASP's r²SCAN levels on the same structures differed by 0.02 eV on average (0.8% of the first layer's HSE06 gap).", "notes": ["In HSE06's charge +2 the stack's own anions have bonded to each other (O117–O235), which takes two holes. A level that makes such a bond may be the stack's own, and the search reaches it beside only some defects.", "In HSE06's charge +2 the atoms that have moved or rebonded reach nearly or right across the cell, so that form may need its own periodic images. ", "The defect may have further levels in its own layer's wider gap, since a charge whose orbital lies in the bands of amorphous InGaZn₄O₇ can't be kept on it here.", "A level within about 1 eV of an edge of amorphous Al₂O₃ may be that of a carrier which the glass traps by itself, beside the defect."], "conventions": "Edges, levels and orbitals count from each functional's own valence edge of amorphous InGaZn₄O₇, where that layer comes nearest to the defect. A formation energy has the Fermi level there, and exchanges atoms with α-Ga and fcc Al. A solid element has its r²SCAN structure, a dense k-mesh, and no spin unless it's Cr, Mn, Fe, Co or Ni. A hybrid's energy for a metal is a doubtful zero, as the program often warned there of an unstable state, and its search lowered Co and Ni by 0.1 to 0.3 eV an atom. Atoms keep their numbers in the clean stack. The near atoms' places count from the defect's centre, with z across the layers. Each is at its periodic image nearest that, so a bond may cross the cell's edge. An IAO charge is an atom's charge in our DFT code's intrinsic atomic orbitals. A distortion includes any shift of whole layers against each other, which so small a cell can exaggerate.", "the_site_in_the_clean_stack_in_HSE06": {"atoms": [{"atom": "Al170", "bonds_angstrom": ["O 1.771", "O 1.826", "O 1.874", "O 1.937", "O 1.955"], "iao_charge": 1.22}]}, "band_edges_eV": {"HSE06": {"amorphous InGaZn₄O₇": {"valence": 0.0, "conduction": 2.47}, "amorphous Al₂O₃": {"valence": 0.0, "conduction": 5.43}}, "HISS": {"amorphous InGaZn₄O₇": {"valence": 0.0, "conduction": 3.4}, "amorphous Al₂O₃": {"valence": -0.1, "conduction": 6.41}}, "TASK": {"amorphous InGaZn₄O₇": {"valence": 0.0, "conduction": 2.25}, "amorphous Al₂O₃": {"valence": -0.19, "conduction": 5.93}}, "r²SCAN": {"amorphous InGaZn₄O₇": {"valence": 0.0, "conduction": 1.32}, "amorphous Al₂O₃": {"valence": -0.05, "conduction": 4.33}}}, "lowest held charges as the Fermi level rises through the gap of amorphous InGaZn₄O₇": {"HSE06": ["+2", "0"], "HISS": ["+2", "0"], "TASK": ["0"], "r²SCAN": ["0"]}, "charge_transition_levels": [{"charges": "+2/0", "eV": {"HSE06": 0.64, "HISS": 1.13, "TASK": -0.48, "r²SCAN": -0.32}, "against amorphous InGaZn₄O₇": {"in the gap": ["HSE06", "HISS"], "under the valence edge": ["TASK", "r²SCAN"]}, "in_HSE06": {"both_charges_can_be_the_lowest": true, "mass_weighted_distortion_angstrom_root_u": 10.7, "note": "The two charges differ in their bonds, so the distortion and any relaxation energy include that rebonding, which may have a barrier.", "note_on_the_distortion": "Its largest move is Zn39's, about 6 Å from the defect, and may be a rearrangement of the stack's own. The atoms within 5 Å of the defect give 6.7 Å√u.", "from the edges of amorphous InGaZn₄O₇, eV": {"over_valence": 0.64, "under_conduction": 1.83}, "from the edges of amorphous Al₂O₃, eV": {"over_valence": 0.64, "under_conduction": 4.8}}}], "charge_states": [{"charge": "+2", "formation_energy_eV": {"HSE06": 1.66, "HISS": 0.84, "r²SCAN": 3.61}, "in_HSE06": {"net_spin_moment_mu_B": 0, "atoms": [{"atom": "Ga274", "bonds_angstrom": {"O242": 1.826, "O205": 1.866, "O236": 1.897, "O264": 1.898, "O235": 2.205}, "iao_charge": 1.1}, {"atom": "Ga6", "bonds_angstrom": {"O200": 1.823, "O92": 1.842, "O260": 1.899, "O110": 1.914}, "bond_angles_degrees": [89.4, 90.2, 102.9, 103.8, 130.1, 145.2], "iao_charge": 0.98, "iao_charge_in_the_clean_stack": 0.96}, {"atom": "O75", "bonds_angstrom": {"Zn66": 1.942, "Zn47": 2.024, "Zn39": 2.06, "In17": 2.173}, "bond_angles_degrees": [90.0, 90.2, 99.0, 105.1, 110.4, 146.5], "iao_charge": -1.21, "iao_charge_in_the_clean_stack": -1.09}, {"atom": "Ga11", "bonds_angstrom": {"O85": 1.849, "O90": 1.898, "O200": 1.901, "O131": 1.929}, "bond_angles_degrees": [87.9, 90.6, 103.7, 116.5, 124.4, 137.7], "iao_charge": 1.02, "iao_charge_in_the_clean_stack": 1.01}, {"atom": "O108", "bonds_angstrom": {"Zn47": 2.04, "In18": 2.087, "In21": 2.165, "In12": 2.389}, "bond_angles_degrees": [84.9, 93.1, 98.3, 100.8, 133.3, 157.5], "iao_charge": -0.95, "iao_charge_in_the_clean_stack": -0.92}, {"atom": "Zn39", "bonds_angstrom": {"O241": 2.003, "O240": 2.007, "O75": 2.06, "O89": 2.094}, "bond_angles_degrees": [85.3, 94.6, 107.9, 115.4, 116.2, 130.7], "iao_charge": 1.5, "iao_charge_in_the_clean_stack": 1.52}, {"atom": "O117", "bonds_angstrom": {"O235": 1.47, "Al189": 1.829, "Al184": 1.908, "Zn43": 2.241}, "bond_angles_degrees": [68.6, 83.5, 91.3, 108.2, 126.1, 142.6], "iao_charge": -0.53, "iao_charge_in_the_clean_stack": -1.08}, {"atom": "Zn58", "bonds_angstrom": {"O95": 1.868, "O242": 1.877, "O113": 1.977}, "bond_angles_degrees": [95.4, 122.8, 141.2], "iao_charge": 1.52, "iao_charge_in_the_clean_stack": 1.52}], "new_bonds_angstrom": {"Zn29–O241": 2.24, "Zn39–O75": 2.06, "Zn60–O253": 2.12, "O117–O235": 1.47, "O205–Ga274": 1.87, "O235–Ga274": 2.2, "O236–Ga274": 1.9, "O242–Ga274": 1.83, "O264–Ga274": 1.9}, "broken_bonds_angstrom": {"Ga6–O75": 2.54, "Ga11–O108": 2.57, "Zn39–O117": 3.22, "Zn58–O235": 2.48, "Zn60–O80": 2.75, "Al159–O235": 2.7}, "largest_move_of_a_host_atom_angstrom": {"within 5 Å": 0.65, "beyond": 0.69}, "included_correction_for_periodic_images_eV": 0.18, "near_atoms_angstrom": {"Ga274": [-0.06, -0.17, 0.06], "O236": [0.52, 0.73, -1.5], "O242": [1.45, -0.34, 1.06], "O205": [-1.44, -0.36, 1.3], "O264": [-0.55, -1.7, -0.96], "O235": [0.14, 1.92, 0.72], "O198": [-1.96, 1.73, -0.87], "Al195": [-1.08, 1.19, -2.31], "O117": [-0.95, 2.48, 1.53], "Al189": [-2.0, 1.09, 2.1], "Al159": [1.76, 2.14, -1.43], "Zn58": [2.03, 1.11, 2.09], "Zn29": [-1.27, -2.27, 1.91], "O214": [2.3, -2.05, -0.95], "Al175": [2.02, -1.82, 1.77], "Al145": [0.75, -2.96, -1.22], "Al193": [2.69, -0.62, -1.9], "Al184": [-0.93, 3.23, -0.23], "O95": [1.38, 2.48, 3.19], "O113": [3.96, 0.67, 1.96], "Zn43": [0.63, 3.92, 2.21], "O241": [-1.33, -4.43, 1.32], "O89": [-0.76, 4.35, 3.71], "Zn66": [-1.88, -3.38, 4.62], "Zn39": [-2.23, 5.25, 2.53], "O240": [-4.02, 4.57, 1.93], "In21": [-3.67, 1.58, 5.43], "O75": [-2.94, -4.97, 4.3], "Zn47": [-2.16, 4.45, 5.31], "O108": [-2.44, 2.92, 6.62], "O110": [-2.47, -3.19, 6.52], "In18": [-1.16, 1.49, 7.46], "In17": [-4.91, 5.22, 3.87], "Ga6": [-4.1, -4.2, 6.43], "O131": [-5.03, 1.89, 7.07], "O260": [5.37, -4.6, 5.38], "O92": [-5.01, -2.8, 7.2], "O200": [-3.64, 5.18, 7.12], "O85": [4.59, 4.18, 7.31], "In12": [-1.94, 4.54, 8.3], "Ga11": [-4.66, 3.68, 7.68], "O90": [-3.84, 3.84, 9.38]}}, "higher_forms_without_the_electronic_search": {"HSE06": [{"eV_higher": 0.13, "net_spin_moment_mu_B": 0, "new_bonds_angstrom": {"Zn29–O241": 2.02, "Zn39–O75": 2.08, "Zn60–O253": 2.11, "Al189–O235": 1.8, "O205–O235": 1.45, "O235–Ga274": 1.88, "O236–Ga274": 1.83, "O242–Ga274": 1.8, "O264–Ga274": 1.82}, "broken_bonds_angstrom": {"Ga6–O75": 2.5, "Ga11–O108": 2.54, "Zn39–O117": 3.33, "Zn58–O235": 3.74, "Zn60–O80": 2.77, "Al159–O235": 4.64, "Al184–O235": 3.68, "Al189–O205": 2.67}}], "r²SCAN": [{"eV_higher": 0.17, "net_spin_moment_mu_B": 0, "new_bonds_angstrom": {"Zn29–O241": 2.02, "Zn39–O75": 2.08, "Al189–O235": 1.8, "O205–O235": 1.48, "O235–Ga274": 1.88, "O236–Ga274": 1.84, "O242–Ga274": 1.8, "O264–Ga274": 1.83}, "broken_bonds_angstrom": {"Ga6–O75": 2.49, "Zn39–O117": 3.35, "Zn58–O235": 3.72, "Zn64–O90": 2.55, "Al159–O235": 4.66, "Al184–O235": 3.69, "Al189–O205": 2.67}}]}}, {"charge": "0", "formation_energy_eV": {"HSE06": 2.94, "HISS": 3.11, "r²SCAN": 2.96}, "in_HSE06": {"net_spin_moment_mu_B": 0, "atoms": [{"atom": "Ga274", "bonds_angstrom": {"O242": 1.839, "O205": 1.89, "O236": 1.936, "O264": 1.986, "O235": 2.045}, "iao_charge": 1.06}], "new_bonds_angstrom": {"O205–Ga274": 1.89, "O235–Ga274": 2.05, "O236–Ga274": 1.94, "O242–Ga274": 1.84, "O264–Ga274": 1.99}, "largest_move_of_a_host_atom_angstrom": {"within 5 Å": 0.09, "beyond": 0.08}, "included_correction_for_periodic_images_eV": 0.0, "near_atoms_angstrom": {"Ga274": [0.0, 0.0, 0.0], "O242": [1.42, -0.48, 1.06], "O205": [-1.31, -0.11, 1.36], "O236": [0.56, 0.55, -1.77], "O264": [-0.58, -1.68, -0.88], "O235": [0.68, 1.9, 0.32], "O198": [-1.86, 1.6, -0.82], "Al195": [-1.07, 1.14, -2.35], "Zn58": [1.97, 1.2, 1.79], "Al159": [1.66, 2.12, -1.27], "Zn29": [-1.1, -1.94, 1.97], "Al189": [-1.96, 1.36, 2.09], "Al184": [-0.81, 3.13, -0.13], "Al145": [0.73, -2.94, -1.22], "O214": [2.31, -2.07, -1.0], "Al175": [1.99, -1.9, 1.82], "Al193": [2.63, -0.59, -1.93]}}, "change of HSE06's formation energy in a cell of twice the area, eV": 0.0, "higher_forms_without_the_electronic_search": {"HSE06": [{"eV_higher": 0.06, "net_spin_moment_mu_B": 0, "new_bonds_angstrom": {"O135–Al169": 1.86, "Al193–O236": 2.05, "O198–Ga274": 2.11, "O205–Ga274": 1.91, "O235–Ga274": 2.1, "O236–Ga274": 2.0, "O242–Ga274": 1.89, "O264–Ga274": 2.02}, "broken_bonds_angstrom": {"Al169–O198": 2.99}}], "r²SCAN": [{"eV_higher": 0.1, "net_spin_moment_mu_B": 0, "new_bonds_angstrom": {"O135–Al169": 1.87, "Al193–O236": 2.06, "O198–Ga274": 2.12, "O205–Ga274": 1.91, "O235–Ga274": 2.09, "O236–Ga274": 2.0, "O242–Ga274": 1.9, "O264–Ga274": 2.02}, "broken_bonds_angstrom": {"Al169–O198": 2.97}}, {"eV_higher": 0.54, "net_spin_moment_mu_B": 0, "new_bonds_angstrom": {"O100–Al195": 2.04, "O135–Al169": 1.85, "Al193–O236": 1.88, "O198–Ga274": 2.04, "O205–Ga274": 1.96, "O235–Ga274": 2.11, "O236–Ga274": 1.92, "O242–Ga274": 1.97, "O264–Ga274": 1.99}, "broken_bonds_angstrom": {"In20–O135": 2.55, "Al169–O198": 2.87, "Al195–O236": 3.01}}]}}], "to_add_to_HSE06's_formation_energies_eV": {"with Al from amorphous Al₂O₃ that is in equilibrium with the element O": -7.49}, "charges_tried_and_not_held": {"HSE06": {"+1": "an electron lay in the stack's own empty states, wholly or in part", "−1": "an electron lay in the stack's own empty states, wholly or in part"}, "r²SCAN": {"+1": "a hole lay in the stack's own filled states, wholly or in part", "−1": "an electron lay in the stack's own empty states, wholly or in part"}}, "agreement_of_the_functionals": {"formation_energies_of_one_sign": "2 of 2"}, "run_times": ["r²SCAN relaxation in our DFT code, 15 runs (273 atoms): 41 to 674 s each on 16 vCPUs (AMD EPYC, Intel Xeon, Intel Xeon 6975P-C).", "search of the defect's forms with the learned potential PET-MAD, 2 runs (273 atoms): 265 to 351 s each on 16 vCPUs (AMD EPYC).", "r²SCAN single point with a search for lower states in our DFT code, 3 runs (273 atoms): 156 to 257 s each on 16 vCPUs (AMD EPYC, Intel Xeon).", "r²SCAN rough single points on the proposed forms in our DFT code, 3 runs (273 atoms): 37 to 145 s each on 16 vCPUs (Intel Xeon, Intel Xeon 6975P-C).", "relaxations with a learned potential, and not DFT, 3 runs (273 atoms): 7 to 18 s each on one shared H100.", "HSE06 relaxation in our DFT code, 5 runs (273 atoms): 358 to 711 s each on 16 vCPUs (AMD EPYC, AMD EPYC 9755, Intel Xeon 6975P-C).", "HSE06 single point with a search for lower states in our DFT code, 3 runs (273 atoms): 607 to 825 s each on 32 vCPUs (AMD EPYC).", "HSE06 relaxation in our DFT code, 2 runs (273 atoms): 432 to 1,328 s each on 32 vCPUs (AMD EPYC, Intel Xeon).", "HISS single point with a search for lower states in our DFT code, 3 runs (273 atoms): 625 to 2,002 s each on 32 vCPUs (AMD EPYC, Intel Xeon).", "TASK single point with a search for lower states in our DFT code, 3 runs (273 atoms): 135 to 253 s each on 16 vCPUs (AMD EPYC, Intel Xeon 6975P-C).", "HSE06 relaxation in our DFT code (546 atoms): 30 s on one H200.", "HSE06 relaxation in our DFT code, 2 runs (546 atoms): 48 to 59 s each on one H100."]}